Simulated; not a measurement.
{"formula": "Na3BeAlSi2O8", "space_group": "P2_12_12", "property": "Seebeck coefficient against doping and temperature", "of": {"carriers": "holes"}, "method": {"name": "Boltzmann equation at a constant relaxation time, on HSE06's bands with spin–orbit coupling, as our own script fitted them to its levels and r²SCAN's", "program": "The DFT code and BoltzTraP2 26.3.1", "known_error": "In our only tests with gaps over 1 eV in r²SCAN, on three oxides and TiCoSb, whose gaps reach 2.2 eV, it fell short of all 14 measured coefficients, typically by a third."}, "notes": ["BoltzTraP2 interpolated the bands from 151 k-points that symmetry leaves distinct, and misses further points near the edges by about 1 meV.", "Each mass is that of one parabolic band with as many holes and the same conductivity or Seebeck coefficient.", "While one sign of carrier conducts, the coefficient depends on how the relaxation time changes with energy, and not on its length. The second set of values has scattering in proportion to the density of states, which in doped crystals missed measurements by more, nearly always falling short, and sometimes had the wrong sign.", "Doping only moves the Fermi level in the static crystal's bands, which is crude at 10²¹ per cm³. Phonon drag and polarons are left out, and whether the crystal can be so doped or so heated isn't calculated.", "The remaining notes are on the crystal's structure and ground state.", "The gap in r²SCAN is typically 20 to 30% too narrow, by our tests."], "caution": "Some of these results are doubtful; see the notes after them.", "values": {"net_doping_per_cm3": [1e+18, 1e+19, 1e+20, 1e+21], "seebeck_coefficient_microvolt_per_K": {"300 K": [803, 605, 406, 203], "600 K": [820, 622, 423, 220], "900 K": [830, 631, 432, 230]}, "seebeck_coefficient_with_scattering_by_density_of_states_microvolt_per_K": {"300 K": [821, 622, 424, 226], "600 K": [835, 637, 438, 234], "900 K": [839, 640, 441, 238]}, "seebeck_coefficient_by_axis_microvolt_per_K": {"a": {"300 K": [804, 606, 407, 204], "600 K": [822, 623, 424, 220], "900 K": [831, 633, 434, 231]}, "b": {"300 K": [803, 605, 406, 202], "600 K": [819, 620, 421, 217], "900 K": [825, 626, 428, 224]}, "c": {"300 K": [768, 570, 371, 171], "600 K": [865, 667, 469, 279], "900 K": [945, 747, 549, 356]}}, "conductivity_over_relaxation_time_1e18_per_ohm_m_s": {"300 K": [0.006, 0.06, 0.6, 5.9], "600 K": [0.005, 0.05, 0.5, 4.8], "900 K": [0.004, 0.04, 0.4, 3.8]}, "conductivity_over_relaxation_time_by_axis_1e18_per_ohm_m_s": {"a": {"300 K": [0.0089, 0.089, 0.89, 8.7], "600 K": [0.0074, 0.074, 0.74, 7.2], "900 K": [0.006, 0.06, 0.59, 5.7]}, "b": {"300 K": [0.009, 0.09, 0.9, 8.9], "600 K": [0.0074, 0.074, 0.74, 7.2], "900 K": [0.0059, 0.059, 0.58, 5.6]}, "c": {"300 K": [0.00018, 0.0018, 0.018, 0.16], "600 K": [0.00014, 0.0014, 0.014, 0.14], "900 K": [0.00017, 0.0017, 0.017, 0.17]}}, "fermi_level_below_the_valence_band_top_eV": {"300 K": [-0.19, -0.13, -0.07, 0.0], "600 K": [-0.41, -0.29, -0.17, -0.05], "900 K": [-0.65, -0.47, -0.29, -0.1]}, "conductivity_mass_in_electron_masses": {"300 K": [4.7, 4.7, 4.7, 4.8], "600 K": [5.6, 5.6, 5.7, 5.8], "900 K": [7.1, 7.1, 7.1, 7.4]}, "seebeck_mass_in_electron_masses": {"300 K": [11, 11, 11, 9.8], "600 K": [6.3, 6.3, 6.2, 5.7], "900 K": [4.5, 4.5, 4.5, 4.1]}, "highest_power_factor_over_relaxation_time_1e10_W_per_m_K2_s": {"300 K": 24, "600 K": 23, "900 K": 20}, "doping_at_that_power_factor_per_cm3": {"300 K": 1e+21, "600 K": 1e+21, "900 K": 1e+21}, "seebeck_coefficient_at_that_power_factor_microvolt_per_K": {"300 K": 203, "600 K": 220, "900 K": 230}, "gap_of_these_bands_eV": 6.22}, "structure": {"cell": {"a": 6.843, "b": 7.173, "c": 7.282}, "sites": [["Na", "2a", 0, 0, 0.0332], ["Na", "4c", 0.2488, 0.213, 0.6765], ["Be", "2a", 0, 0, 0.4319], ["Al", "2b", 0, 0.5, 0.9648], ["Si", "4c", 0.2359, 0.8025, 0.7402], ["O", "4c", 0.0438, 0.6975, 0.8291], ["O", "4c", 0.0822, 0.1638, 0.2928], ["O", "4c", 0.174, 0.914, 0.5573], ["O", "4c", 0.2036, 0.4607, 0.1048]], "relaxed_in": "r²SCAN", "starting_structure": "a calculated one from the Materials Project"}, "ground_state": {"method": "r²SCAN", "program": "dft", "energy_above_hull_meV_per_atom": 0, "magnetic_order": "none"}, "notes_on_the_results": {"notes": ["The bands are r²SCAN's, corrected by a fit to HSE06's own levels at 38 k-points. Near the edges the fit misses a point that is left out of it by about 1 meV, on average.", "The bands have a gap of 6.22 eV, against a gap of 5.08 eV in r²SCAN with spin–orbit coupling.", "Within 0.3 eV of their top, the valence bands have maxima at Γ (one valley), at the zone-boundary point k = (0, 0, 0.5) (one valley, 0.02 eV lower), at the zone-boundary point k = (0.5, 0.5, 0.5) (one valley, 0.03 eV lower), at the zone-boundary point k = (0.5, 0.5, 0.5) (one valley, shared by 2 bands, 0.23 eV lower) and further off at other points. Here k is in the reciprocal axes of the conventional cell. Valleys with a barrier of under 15 meV between them count as one.", "The values without an axis are for grains of all orientations side by side. It can conduct under 5% as well along c as it does at best, so the coefficient there is of little use.", "The highest power factor is sought among the dopings of 10¹⁷ to 10²¹ per cm³ that give the coefficient the carriers' own sign, and leave the Fermi level within 0.5 eV of the gap. At 300, 600 and 900 K it is still rising at one of those limits."]}, "run_times": {"this_property": ["r²SCAN+SOC single point with band energies, 5 runs (30 atoms, 36 k-points): from 36 s (bands at 23 k-points) to 54 s (bands at 8 k-points) on 16 vCPUs, summing to 3.8 min.", "Gaussian-process model of a hybrid's correction to the bands, 3 runs: 1 to 2 s each on 4 vCPUs (AMD EPYC), summing to 5 s.", "HSE06+SOC single point with band energies, 5 runs (30 atoms, 3×3×3 k-mesh, bands at 6 k-points, light settings): 1.7 to 6.6 min each on 32 vCPUs, summing to 18 min.", "BoltzTraP2, band interpolation and Boltzmann transport (30 atoms, 28 bands, 151 irreducible k-points): 6 s on 4 vCPUs (AMD EPYC).", "BoltzTraP2, band interpolation and search for valleys (30 atoms, 28 bands, 151 irreducible k-points): 2 s on 4 vCPUs (AMD EPYC).", "Together these used 10 vCPU-hours."]}}